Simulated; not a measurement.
{"formula": "Cd2AsCl", "space_group": "Pmma", "property": "relaxed structure and formation energy", "method": {"name": "r²SCAN+rVV10", "program": "dft"}, "notes": ["A learned potential took the relaxation's first steps, and DFT finished it. No distortion of lower symmetry was looked for, except any that an order of spins or orbitals brings, so the crystal may be unstable against one.", "The hull is built from a list of measured and predicted phases of these elements, in the same method. Most of those were relaxed by a learned potential and then loosely by DFT, which in a few left the potential's cell as it was.", "A label such as Cd1 counts that element's sites, in the structure's order.", "The formation energy is relative to hcp Cd, grey As and Cl₂ molecules.", "Our list of phases has no other structure of this formula, so none was compared.", "The gap in r²SCAN+rVV10 is typically 20 to 30% too narrow, by our tests."], "structure": {"cell": {"a": 10.899, "b": 4.663, "c": 8.987}, "sites": [["Cd", "2a", 0, 0, 0], ["Cd", "2e", 0.25, 0, 0.3047], ["Cd", "4j", 0.079, 0.5, 0.7092], ["As", "4i", 0.0193, 0, 0.2797], ["Cl", "2f", 0.25, 0.5, 0.5008], ["Cl", "2f", 0.25, 0.5, 0.9234]], "relaxed_in": "r²SCAN+rVV10", "before_relaxation": {"source": "a calculated one, made by putting other elements into a structure from the Materials Project or the Crystallography Open Database and relaxing it with the learned potential PET-OMat", "space_group": "Pmma", "cell": {"a": 11.156, "b": 4.726, "c": 9.497}, "sites": [["Cd", "2a", 0, 0, 0], ["Cd", "2e", 0.25, 0, 0.301], ["Cd", "4j", 0.0781, 0.5, 0.7061], ["As", "4i", 0.0218, 0, 0.2683], ["Cl", "2f", 0.25, 0.5, 0.5071], ["Cl", "2f", 0.25, 0.5, 0.904]]}}, "values": {"formation_energy_eV_per_atom": -0.588, "energy_above_hull_meV_per_atom": 43, "cohesive_energy_eV_per_atom": 2.35, "band_gap_eV": 1.24, "gap_is_direct": false, "least_direct_gap_eV": 1.41, "density_g_per_cm3": 4.87, "volume_Å3_per_atom": 28.55, "magnetic_order": "none", "dimensions_of_bonding": 3, "is_polar": false, "nearest_neighbours_Å": {"Cd–As": 2.52, "Cd–Cl": 2.64}, "neighbours": {"Cd1": "2 As at 2.52 Å (180° apart)", "Cd2": "2 As at 2.52 Å (170° apart) and 2 Cl at 2.92 Å [CdAs₂Cl₂, with angles of 93, 106 and 170°]", "Cd3": "2 As at 2.57 Å and 2 Cl at 2.64 and 2.68 Å [CdAs₂Cl₂, with angles of 91, 105, 109 and 130°]", "As": "4 Cd (2 at 2.52 and 2 at 2.57 Å)", "Cl1": "4 Cd (2 at 2.64 and 2 at 2.92 Å)", "Cl2": "2 Cd at 2.68 Å (88° apart)"}, "shortest_distances_of_other_pairs_Å": {"Cd–Cd": 3.61}, "lowest_mixture_of_other_formulas": [{"formula": "Cd3As2", "space_group": "I4_1/acd", "share_of_atoms": 0.625, "formation_energy_eV_per_atom": -0.152, "structure_is_from": "the Materials Project"}, {"formula": "CdCl2", "space_group": "R-3m", "share_of_atoms": 0.375, "formation_energy_eV_per_atom": -1.429, "structure_is_from": "the Materials Project"}], "energy_above_that_mixture_meV_per_atom": 43}, "notes_on_the_results": {"notes": ["Through its 2 As, Cd1 shares corners with 6 Cd (Cd–As–Cd 90 to 100°). Through its 2 As and 2 Cl, Cd2 shares corners with 12 Cd (Cd–As/Cl–Cd 100 to 115°). Through its 2 As and 2 Cl, Cd3 shares an edge with 1 Cd, and corners with 8 Cd (Cd–As/Cl–Cd 90 to 130°).", "No moments survive from a start with parallel spins.", "The band gap is indirect, from the zone-boundary point k = (0, 0.5, 0) to Γ. The least direct gap lies at Γ. Here k is in the reciprocal axes of the conventional cell."], "on_the_method": {"known_error": "On compounds with a large volume per atom in our tests, it missed measured formation enthalpies by 0.06 eV per atom and volumes by 1.7% on average. Its competing phases and elements may have used any of our builds. Put on one zero, their energies agreed within 0.13 meV per atom in nine of ten, but about one magnetic run in fifty ended in another state."}}, "run_times": {"relaxation_and_ground_state": ["The learned potential PET-MAD, first guess at the structure, which DFT may not use (16 atoms): 9 s on 4 vCPUs (Intel Xeon).", "r²SCAN+rVV10 single point (16 atoms, 24 k-points, spin-polarised): 44 s on 4 vCPUs (Intel Xeon).", "r²SCAN+rVV10 relaxation, 2 runs (16 atoms): 8 s (24 k-points, 8 steps) and 15 s (96 k-points, 2 steps) on 16 vCPUs.", "r²SCAN+rVV10 single point with band energies (16 atoms, 24 k-points, bands at 54 k-points): 21 s on 16 vCPUs (Intel Xeon).", "r²SCAN+rVV10 single point with band energies (16 atoms, 24 k-points, bands at 14 k-points): 23 s on 4 vCPUs (Intel Xeon).", "Together these used 17 vCPU-minutes."]}}